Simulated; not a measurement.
{"step": "SiFI3* → SiFI2* + I*", "face": "δ-Ni₂Si(100)", "about": "Part of a network of reactions for the thermal atomic layer deposition of Ni2Si on itself. The slab was cut from the crystal at rev-vdW-DF2's lattice (a = 5.016, b = 3.715, c = 7.040 Å), and is 6.9 Å thick, with its lowest 44% of atoms held and Ni outermost. In rev-vdW-DF2 it had the lowest surface energy, by only 1 to 3%, of 57 endings of 9 low-index faces that aren't polar, each in its smallest cell, at chemical potentials midway between those of the film's equilibria with its two neighbouring solids. In rev-vdW-DF2's tests of this slab with Cl, CO and an adatom, a finer k-mesh than the energies' moved an energy of adsorption by up to 0.007 eV (0.5%), a wider cell (where the site was the same) by 0.009 eV (0.7%), and more held layers by 0.07 eV (5.0%), where the percentages are of those energies' mean size. The film is taken to be this form of the crystal, though it may grow in another, or be amorphous.", "method": "Plane-wave PAW DFT in our DFT code. rev-vdW-DF2 made the structures and vibrations, from starts that learned potentials proposed, and r²SCAN+rVV10, optB88-vdW and RPBE are single points on those structures. optB88-vdW is close kin to rev-vdW-DF2, so their agreement shows little, and RPBE has no dispersion, so it binds large fragments too weakly. A star marks what is adsorbed. Each fragment is alone in its cell on a clean face, where a film that grows is crowded and rough. Energies are electronic, with no zero-point energy unless they say so. The slab is Ni48Si24, with its lowest 32 atoms held, in a cell of 1.05 nm² by 25 Å, with a dipole correction. Its k-mesh is 2×2 shifted for structures and 3×3 for energies, which are extrapolated from a Gaussian smearing of 0.2 eV. Each energy had a search for lower electronic states. rev-vdW-DF2's also tested for a magnet, and the other methods have spin only where it found one. Wavenumbers are with the slab held still, so by the reduced mass the stretch of a bond to one of its atoms is too low, by up to about half where that atom is much the lighter. Reactants and products are each at their lowest found, and apart, from runs that aren't among those timed here. For a metal complex that any cycle doses, a whole silane, H2, O2, O3 and N2O, that is only among the forms in which it lands from the gas. Free molecules and solids were relaxed in rev-vdW-DF2 too, in cells and meshes of their own, and each method has one cutoff for them and the slab. Atoms count as bonded within 1.22 times the sum of their covalent radii plus 0.1 Å, and hollows of different stacking aren't told apart.", "search": "The learned potential PET-MAD began 18 scans and 40 guesses with the bonds half made, and refined the lowest, which it also tried at 24 other places. Another learned potential climbed from 32 copies of the lowest tops. DFT tried 3 of the lowest paths, and a lower one may exist. Moves between sites and conformers are taken to be faster than the step. One calculator jumped between all these structures, which is the likely cause of any warning on its trajectory's energy.", "known_errors": ["Against 15 barriers of small molecules on Ru, Rh, Ir and NiAl, derived from measurements (three are those of functionals that match molecular beams, one of them RPBE), the mean absolute error was 0.41 eV (46% of the mean size) in rev-vdW-DF2, 0.50 (55%) in r²SCAN+rVV10, 0.35 (39%) in optB88-vdW and 0.16 (18%) in RPBE. On average rev-vdW-DF2 put the 7 from the gas 0.56 eV (77%) too low, the 5 splittings on the surface 0.29 eV (31%) too low and the 3 recombinations 0.28 eV (22%) too high. In rev-vdW-DF2, 29 differences between them of over 0.2 eV (0.87 on average) were 58% off, and 86% had the right sign. So rev-vdW-DF2 missed our pass mark (0.2 eV and 25%, with differences under 50% off and 85% right in sign). RPBE met it. Trends between faces are barely tested. No measured case had a halogen, a precursor or a large ligand, or was on Mo or a silicide.", "A random 162 steps were searched again on PET-MAD alone, about three times as hard and from another seed. In rev-vdW-DF2 its top was over 0.1 eV lower (about 14% of a typical barrier) in 24, and that much higher in 11. Only 10 of the lower ones were converged saddles that lead to the products, and those were at most 0.5 eV lower.", "As a test of the program alone, VASP made r²SCAN+rVV10 single points on the same structures for 1099 steps of smaller fragments without spin. Its barriers differed from our DFT code's by a mean 0.004 eV (0.6% of their mean size), and by at most 0.03."], "outcome": "The top is a saddle that was converged on DFT's forces, with a negative curvature along its mode. DFT relaxations from its two sides gave the structures before and after it. Those could stop at 0.05 eV/Å, so either may be a shelf and no true minimum.", "top_above_the_reactants_eV": {"rev-vdW-DF2": 0.12, "r²SCAN+rVV10": 0.29, "optB88-vdW": 0.11, "RPBE": 0.17, "range": "0.18 eV, 104% of their mean size (0.18 eV without RPBE)"}, "top_above_the_free_molecule_eV": {"rev-vdW-DF2": -1.67, "r²SCAN+rVV10": -1.68, "optB88-vdW": -1.72, "RPBE": -0.3, "range": "1.42 eV, 106% of their mean size (0.05 eV without RPBE)", "signs": "agree"}, "reaction_energy_eV": {"rev-vdW-DF2": -2.12, "r²SCAN+rVV10": -2.27, "optB88-vdW": -1.94, "RPBE": -1.95, "range": "0.33 eV, 16% of their mean size (0.33 eV without RPBE)", "signs": "agree"}, "rates": {"about": "By transition-state theory, at kT/h over the highest in free energy of the top and the two sides, with no tunnelling, diffusion or count of equivalent paths. Where two fragments meet, a constant is per site, and is to be multiplied by both coverages. The adsorbate's atoms vibrate harmonically on a rigid slab, with imaginary modes and those under 50 cm⁻¹ raised to that, which understates the entropy of what is loosely bound.", "°C": [200, 300, 400], "forward": {"rev-vdW-DF2_zero_point_change_to_the_top_eV": -0.03, "rev-vdW-DF2_prefactor_over_the_top_at_300_°C_per_s": "1.3e+13", "log10_rate_constant_per_s": {"rev-vdW-DF2": [12.0, 12.3, 12.4], "r²SCAN+rVV10": [10.2, 10.8, 11.1], "optB88-vdW": [12.2, 12.4, 12.5], "RPBE": [11.6, 11.9, 12.1], "range": [2.0, 1.6, 1.4], "range_without_RPBE": [2.0, 1.6, 1.4]}}, "backward": {"rev-vdW-DF2_zero_point_change_to_the_top_eV": -0.02, "rev-vdW-DF2_prefactor_over_the_top_at_300_°C_per_s": "1.5e+13", "log10_rate_constant_per_s": {"rev-vdW-DF2": [-10.6, -6.4, -3.5], "r²SCAN+rVV10": [-14.0, -9.3, -5.9], "optB88-vdW": [-8.6, -4.7, -2.1], "RPBE": [-9.2, -5.3, -2.5], "range": [5.4, 4.6, 3.8], "range_without_RPBE": [5.4, 4.6, 3.8]}}, "from_the_gas": {"about": "Of an ideal gas that is trapped at every collision, and then either leaves or takes this step, on 15 sites a nm².", "collisions_per_site_and_s_at_10_Pa": [3900.0, 3500.0, 3300.0], "log10_chance_per_collision": {"rev-vdW-DF2": [0.0, 0.0, 0.0], "r²SCAN+rVV10": [0.0, 0.0, 0.0], "optB88-vdW": [0.0, 0.0, 0.0], "RPBE": [-1.7, -2.1, -2.3], "range": [1.7, 2.1, 2.3], "range_without_RPBE": [0.0, 0.0, 0.0]}}}, "in_rev-vdW-DF2": {"apart": {"SiFI3*": "I to 1 Ni (×2)", "SiFI2*": "Si to 2 Ni; I to 2 Ni; I to 1 Ni", "I*": "I to 2 Ni"}, "along_the_path": {"before": {"eV_against_the_top_on_the_structures_mesh": -0.04, "parting_Si2–I5_Å": 2.53, "bonded": "I to 1 Ni (×3)"}, "top": {"eV_against_the_top_on_the_structures_mesh": 0.0, "parting_Si2–I5_Å": 2.67, "bonded": "I to 1 Ni and 1 Si; I to 1 Ni (×2)"}, "after": {"eV_against_the_top_on_the_structures_mesh": -1.92, "parting_Si2–I5_Å": 3.7, "bonded": "Si to 2 Ni; I to 1 Ni; I to 2 Ni (×2)"}}, "at_the_top": {"bonds_to_the_slab_Å": {"I3–Ni(s)": [2.6], "I3–Si(s)": [2.97], "I4–Ni(s)": [2.54], "I5–Ni(s)": [2.52]}, "own_bonds_Å": {"F1–Si2": 1.62, "Si2–I3": 2.78, "Si2–I4": 2.6, "Si2–I5": 2.67}, "bader_charge_e": -0.16, "bader_charges_e": {"F1": -0.85, "Si2": 1.39, "I3": -0.19, "I4": -0.27, "I5": -0.24}, "work_function_eV": {"clean": 4.95, "with_it": 4.9}, "d_band_centre_of_the_bonded_atoms_when_clean_eV": -1.43, "largest_move_of_a_slab_atom_Å": 0.31, "wavenumbers_cm-1": "39i 20 25 28 46 49 58 90 96 99 122 131 290 298 801", "structure_Å": "F1 0.00 0.00 4.73; Si2 -0.07 -0.09 3.12; I3 2.24 0.95 1.96; I4 -0.08 -2.63 2.55; I5 -2.53 0.77 2.59; Si(s) 3.44 1.57 -0.68; Ni(s) 1.82 -0.07 -0.39; Ni(s) 0.04 -2.00 0.09; Ni(s) -2.58 0.60 0.08"}}, "notes": ["SiFI3* is taken as it lands from the gas, with no full bond from its Si to the slab. A form with one may be much lower, and may be the one in which it lands on another face."], "run_times": ["a search for a fragment's poses with the learned potential PET-MAD (77 atoms): 620 s on 16 vCPUs (Intel Xeon).", "a search for a step's saddles with the learned potential PET-MAD (77 atoms): 1,926 s on 16 vCPUs (AMD EPYC).", "rev-vdW-DF2 search for a saddle and its ends in our DFT code, with the learned potential PET-MAD choosing the steps, 2 runs (77 atoms): 516 to 1,219 s each on 16 vCPUs (AMD EPYC, Intel Xeon).", "rev-vdW-DF2 relaxation of a slab in our DFT code (72 atoms): 23 s on 16 vCPUs (AMD EPYC).", "rev-vdW-DF2 single point on a slab in our DFT code, with a search for lower electronic states, 3 runs (72 to 77 atoms): 17 to 645 s each on 16 vCPUs (AMD EPYC, Intel Xeon).", "r²SCAN+rVV10 single point on a slab in our DFT code, with a search for lower electronic states, 2 runs (72 to 77 atoms): 100 to 208 s each on 16 vCPUs (AMD EPYC, Intel Xeon).", "optB88-vdW single point on a slab in our DFT code, with a search for lower electronic states, 2 runs (72 to 77 atoms): 37 to 177 s each on 16 vCPUs (AMD EPYC, Intel Xeon).", "RPBE single point on a slab in our DFT code, with a search for lower electronic states, 2 runs (72 to 77 atoms): 30 to 149 s each on 16 vCPUs (AMD EPYC, Intel Xeon).", "searches for saddles and their ends with a learned potential, and not DFT (77 atoms): 12 s on one shared H100.", "rev-vdW-DF2 force constants of an adsorbate by finite differences in our DFT code (77 atoms): 1,272 s on 16 vCPUs (Intel Xeon)."]}